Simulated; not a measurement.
{"series": "Binding of C₇H₅N₂⁻, to give M(III) with 1 × benzimidazole, at a net charge of +2", "what_changes": "the element M", "about": "These values are gathered from the members' own records, and the series may have further members that aren't given here. A pair of members is compared in the methods that have both. The methods disagree on it if two put it in opposite orders, each by more than any stated margin, and it's otherwise too close to tell if one is within that margin. Signs are counted likewise. A percentage is null where the mean size is within the margin. Agreement between methods doesn't show that they're right.", "quantities": [{"quantity": "log₁₀ K of binding, with 12 outer waters", "methods_and_checks": ["Single points in def2-TZVPD and SMD water, with any CCSD(T) in a local approximation (DLPNO) and near its basis limit, on B3LYP-D4's structures and vibrations of the lowest forms that a learned potential proposed, at 25 °C. Any CCSD(T) has ωB97M-V's outer waters. All methods share their arrangements, which scatter by about 6 kJ/mol a solute, so small differences between members may be chance. Against 553 binding constants that were measured, or follow from measured constants, ωB97M-V's values with 12 outer waters were 2.5 powers of ten off on average (50% of their mean size), with a mean error of +1.8. The other methods' average misses were: PBE0-D3(BJ) 3.3, r²SCAN-D4 2.9, CCSD(T) 2.5 (on 131). Between like-charged cases that differ only in the ion or the ligand, the 2741 changes were off by 67% of their measured mean size, and 92% of the 1754 of a power of ten or more had the right sign. Within one oxidation state, the 2708 changes were off by 67% of their measured mean size, and 92% of the 1736 of a power of ten or more had the right sign. The check of ωB97M-V, whose marks were 2 powers of ten, 50% and 85%, was missed."], "members": [{"member": "Fe", "note": "[Fe(H₂O)₆]³⁺ + C₇H₅N₂⁻ ⇌ [Fe(C₇H₆N₂)(OH)(H₂O)₄]²⁺ + H₂O.", "ωB97M-V": 14.2, "PBE0-D3(BJ)": 13.8, "r²SCAN-D4": 13.9}, {"member": "Ga", "note": "[Ga(H₂O)₆]³⁺ + C₇H₅N₂⁻ ⇌ [Ga(C₇H₆N₂)(OH)(H₂O)₄]²⁺ + H₂O.", "ωB97M-V": 15.2, "PBE0-D3(BJ)": 14.4, "r²SCAN-D4": 14.6}, {"member": "Ru", "note": "[Ru(H₂O)₆]³⁺ + C₇H₅N₂⁻ ⇌ [Ru(C₇H₆N₂)(OH)(H₂O)₄]²⁺ + H₂O.", "ωB97M-V": 22.2, "PBE0-D3(BJ)": 21.4, "r²SCAN-D4": 21.7}, {"member": "In", "note": "[In(H₂O)₆]³⁺ + C₇H₅N₂⁻ ⇌ [In(C₇H₆N₂)(OH)(H₂O)₄]²⁺ + H₂O.", "ωB97M-V": 14.7, "PBE0-D3(BJ)": 13.9, "r²SCAN-D4": 13.5}], "agreement": {"margin": 0.5, "all methods": {"on_each_member's_sign": {"agree": 4, "disagree": 0}, "on_each_pair's_order": {"agree": 4, "disagree": 0, "too_close_to_tell": 2}}, "PBE0-D3(BJ) against ωB97M-V": {"on_each_member's_sign": {"agree": 4, "disagree": 0}, "on_each_pair's_order": {"agree": 4, "disagree": 0, "too_close_to_tell": 2}, "mean_difference": -0.7, "mean_absolute_difference_as_percent_of_the_mean_size": 4.2, "mean_absolute_difference_in_changes_between_members_as_percent_of_their_mean_size": 4.9}, "r²SCAN-D4 against ωB97M-V": {"on_each_member's_sign": {"agree": 4, "disagree": 0}, "on_each_pair's_order": {"agree": 4, "disagree": 0, "too_close_to_tell": 2}, "mean_difference": -0.65, "mean_absolute_difference_as_percent_of_the_mean_size": 3.9, "mean_absolute_difference_in_changes_between_members_as_percent_of_their_mean_size": 11.4}}}, {"quantity": "log₁₀ K of binding, with no outer waters", "methods_and_checks": ["Single points in def2-TZVPD and SMD water, with any CCSD(T) in a local approximation (DLPNO) and near its basis limit, on B3LYP-D4's structures and vibrations of the lowest forms that a learned potential proposed, at 25 °C. Each species' form was chosen by ωB97M-V, allowing for outer waters, and so needn't be its lowest without them, or in another method. Against 553 binding constants that were measured, or follow from measured constants, ωB97M-V's values with no outer waters were 9.3 powers of ten off on average (185% of their mean size), with a mean error of +9.3. The other methods' average misses were: PBE0-D3(BJ) 10.0, r²SCAN-D4 10.1, LC-ωPBE-D3(BJ) 10.4, CCSD(T) 9.1 (on 188). Between like-charged cases that differ only in the ion or the ligand, the 2741 changes were off by 121% of their measured mean size, and 93% of the 1754 of a power of ten or more had the right sign. Within one oxidation state, the 2708 changes were off by 120% of their measured mean size, and 93% of the 1736 of a power of ten or more had the right sign. The check of ωB97M-V, whose marks were 2 powers of ten, 50% and 85%, was missed."], "members": [{"member": "Fe", "note": "[Fe(H₂O)₆]³⁺ + C₇H₅N₂⁻ ⇌ [Fe(C₇H₆N₂)(OH)(H₂O)₄]²⁺ + H₂O.", "ωB97M-V": 26.6, "PBE0-D3(BJ)": 27.7, "r²SCAN-D4": 28.0, "LC-ωPBE-D3(BJ)": 29.8}, {"member": "Ga", "note": "[Ga(H₂O)₆]³⁺ + C₇H₅N₂⁻ ⇌ [Ga(C₇H₆N₂)(OH)(H₂O)₄]²⁺ + H₂O.", "ωB97M-V": 24.1, "PBE0-D3(BJ)": 24.4, "r²SCAN-D4": 23.6, "LC-ωPBE-D3(BJ)": 26.3}, {"member": "Ru", "note": "[Ru(H₂O)₆]³⁺ + C₇H₅N₂⁻ ⇌ [Ru(C₇H₆N₂)(OH)(H₂O)₄]²⁺ + H₂O.", "ωB97M-V": 31.9, "PBE0-D3(BJ)": 33.6, "r²SCAN-D4": 34.0, "LC-ωPBE-D3(BJ)": 34.0}, {"member": "In", "note": "[In(H₂O)₆]³⁺ + C₇H₅N₂⁻ ⇌ [In(C₇H₆N₂)(OH)(H₂O)₄]²⁺ + H₂O.", "ωB97M-V": 20.7, "PBE0-D3(BJ)": 21.5, "r²SCAN-D4": 20.6, "LC-ωPBE-D3(BJ)": 23.1}], "agreement": {"margin": 0.5, "all methods": {"on_each_member's_sign": {"agree": 4, "disagree": 0}, "on_each_pair's_order": {"agree": 6, "disagree": 0}}, "PBE0-D3(BJ) against ωB97M-V": {"on_each_member's_sign": {"agree": 4, "disagree": 0}, "on_each_pair's_order": {"agree": 6, "disagree": 0}, "mean_difference": 0.975, "mean_absolute_difference_as_percent_of_the_mean_size": 3.8, "mean_absolute_difference_in_changes_between_members_as_percent_of_their_mean_size": 12.5}, "r²SCAN-D4 against ωB97M-V": {"on_each_member's_sign": {"agree": 4, "disagree": 0}, "on_each_pair's_order": {"agree": 6, "disagree": 0}, "mean_difference": 0.725, "mean_absolute_difference_as_percent_of_the_mean_size": 4.0, "mean_absolute_difference_in_changes_between_members_as_percent_of_their_mean_size": 25.8}, "LC-ωPBE-D3(BJ) against ωB97M-V": {"on_each_member's_sign": {"agree": 4, "disagree": 0}, "on_each_pair's_order": {"agree": 6, "disagree": 0}, "mean_difference": 2.48, "mean_absolute_difference_as_percent_of_the_mean_size": 9.6, "mean_absolute_difference_in_changes_between_members_as_percent_of_their_mean_size": 9.7}}}, {"quantity": "the product's shortest bond from the centre to that ligand, in Å", "methods_and_checks": ["B3LYP-D4 in C-PCM water, with no outer waters. Each species' form was chosen by ωB97M-V, allowing for outer waters, and so needn't be its lowest without them, or in another method."], "members": [{"member": "Fe", "note": "In [Fe(C₇H₆N₂)(OH)(H₂O)₄]²⁺.", "B3LYP-D4": 2.07}, {"member": "Ga", "note": "In [Ga(C₇H₆N₂)(OH)(H₂O)₄]²⁺.", "B3LYP-D4": 2.004}, {"member": "Ru", "note": "In [Ru(C₇H₆N₂)(OH)(H₂O)₄]²⁺.", "B3LYP-D4": 2.029}, {"member": "In", "note": "In [In(C₇H₆N₂)(OH)(H₂O)₄]²⁺.", "B3LYP-D4": 2.174}]}]}